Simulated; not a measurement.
{"formula": "C26H32B2N2P2", "space_group": "P-1", "property": "relaxed structure and formation energy", "method": {"name": "r²SCAN+rVV10", "program": "dft", "known_error": "On molecular and organic crystals with hydrogen in our tests, none with a Hubbard U, it put 14 formation energies 0.1 eV per atom below their measured enthalpies, and made volumes 5% too small, on average. Its competing phases and elements may have used any of our builds. Put on one zero, their energies agreed within 0.13 meV per atom in nine of ten, but about one magnetic run in fifty ended in another state."}, "notes": ["The hull is built from a list of measured and predicted phases of these elements, in the same method. Most of those were relaxed by a learned potential and then loosely by DFT, which in a few left the potential's cell as it was.", "The formation energy leaves out zero-point energy, which matters with so much hydrogen.", "The cohesive energy is relative to free atoms, and not to free molecules.", "An organic compound can lie far above the hull and still keep, since its bonds change only over high barriers.", "The groups are judged by their atoms' distances, and leave out bonds to metals.", "A label such as C1 counts that element's sites, in the structure's order.", "Our list of phases has no other structure of this formula, so none was compared.", "In a crystal of molecules, the gap in r²SCAN+rVV10 was typically 35 to 45% narrower than by G₀W₀ in our tests."], "values": {"formation_energy_eV_per_atom": -0.036, "energy_above_hull_meV_per_atom": 213, "cohesive_energy_eV_per_atom": 4.79, "band_gap_eV": 4.05, "gap_is_direct": false, "least_direct_gap_eV": 4.1, "density_g_per_cm3": 1.23, "volume_Å3_per_atom": 9.59, "magnetic_order": "none", "covalent_groups_of_non_metals_per_formula_unit": {"C26H32B2N2P2": 1}, "dimensions_of_bonding": 0, "is_polar": false, "nearest_neighbours_Å": {"C–H": 1.08, "H–B": 1.21, "C–N": 1.33, "C–C": 1.39, "C–P": 1.81}, "neighbours": {"C1 and C13": "2 H at 1.09 to 1.10 Å (107 to 108° apart), 1 C at 1.49 to 1.53 Å and 1 P at 1.82 to 1.83 Å (C–C–P 111 to 116°)", "C2": "1 N at 1.34 Å and 2 C at 1.39 and 1.49 Å", "C3": "1 H at 1.09 Å, 1 N at 1.33 Å and 1 C at 1.39 Å (N–C–C 123°)", "C4, C5, C6, C7, C8, C10, C11 and C12": "1 H at 1.08 Å and 2 C at 1.39 to 1.40 Å (C–C–C 118 to 120°)", "C9": "2 C at 1.40 Å (119° apart) and 1 P at 1.81 Å", "H1, H2, H3, H4, H5, H7, H8, H9, H10, H11, H13, H14 and H15": "1 C at 1.08 to 1.10 Å", "H6, H12 and H16": "1 B at 1.21 Å", "B": "3 H at 1.21 Å and 1 P at 1.90 Å", "P": "3 C (1 at 1.81, 1 at 1.82 and 1 at 1.83 Å) and 1 B at 1.90 Å", "N": "2 C at 1.33 and 1.34 Å (118° apart)"}, "lowest_mixture_of_other_formulas": [{"formula": "CH4", "space_group": "I-43m", "share_of_atoms": 0.625, "formation_energy_eV_per_atom": -0.258, "structure_is_from": "the Materials Project"}, {"formula": "C", "share_of_atoms": 0.281}, {"formula": "BN", "space_group": "P6_3/mmc", "share_of_atoms": 0.062, "formation_energy_eV_per_atom": -1.409, "structure_is_from": "the Materials Project"}, {"formula": "P", "share_of_atoms": 0.031}], "energy_above_that_mixture_meV_per_atom": 213}, "structure": {"cell": {"a": 7.459, "b": 9.266, "c": 9.891, "alpha": 85.2, "beta": 68.99, "gamma": 74.14}, "sites": [["C", "2i", 0.0147, 0.4677, 0.2891], ["C", "2i", 0.1059, 0.3126, 0.3277], ["C", "2i", 0.1237, 0.1409, 0.5071], ["C", "2i", 0.2092, 0.9033, 0.8479], ["C", "2i", 0.2146, 0.7915, 0.7606], ["C", "2i", 0.2463, 0.2095, 0.2216], ["C", "2i", 0.2429, 0.8667, 0.9777], ["C", "2i", 0.266, 0.0319, 0.4091], ["C", "2i", 0.2554, 0.6413, 0.8021], ["C", "2i", 0.2868, 0.7178, 0.0186], ["C", "2i", 0.2946, 0.6053, 0.9304], ["C", "2i", 0.3281, 0.0675, 0.2634], ["C", "2i", 0.3896, 0.5144, 0.5116], ["H", "2i", 0.0148, 0.5512, 0.3618], ["H", "2i", 0.096, 0.4934, 0.178], ["H", "2i", 0.0698, 0.118, 0.6222], ["H", "2i", 0.1797, 1.0197, 0.8157], ["H", "2i", 0.1853, 0.8211, 0.6607], ["H", "2i", 0.211, 0.2883, 0.8907], ["H", "2i", 0.2354, 0.9551, 0.0463], ["H", "2i", 0.2905, 0.2408, 0.1086], ["H", "2i", 0.3158, 0.6894, 0.1188], ["H", "2i", 0.329, 0.9223, 0.4445], ["H", "2i", 0.3302, 0.4885, 0.9606], ["H", "2i", 0.3206, 0.2145, 0.6832], ["H", "2i", 0.3294, 0.6255, 0.4751], ["H", "2i", 0.365, 0.4328, 0.4506], ["H", "2i", 0.44, 0.9849, 0.1847], ["H", "2i", 0.4965, 0.2799, 0.7656], ["B", "2i", 0.3278, 0.2965, 0.7694], ["P", "2i", 0.2443, 0.4925, 0.7008], ["N", "2i", 0.0452, 0.2783, 0.4687]], "relaxed_in": "r²SCAN+rVV10", "before_relaxation": {"source": "a measured one from the Crystallography Open Database", "space_group": "P-1", "cell": {"a": 7.576, "b": 9.482, "c": 10.019, "alpha": 85.77, "beta": 69.11, "gamma": 73.22}, "sites": [["C", "2i", 0.0052, 0.4669, 0.2872], ["C", "2i", 0.0993, 0.3141, 0.3254], ["C", "2i", 0.1216, 0.1503, 0.5033], ["C", "2i", 0.2192, 0.901, 0.8356], ["C", "2i", 0.226, 0.7874, 0.7517], ["C", "2i", 0.2344, 0.2091, 0.2207], ["C", "2i", 0.2464, 0.8701, 0.965], ["C", "2i", 0.2582, 0.0398, 0.406], ["C", "2i", 0.2597, 0.644, 0.7979], ["C", "2i", 0.2832, 0.7271, 0.0114], ["C", "2i", 0.2911, 0.613, 0.9271], ["C", "2i", 0.315, 0.0705, 0.2629], ["C", "2i", 0.3908, 0.5124, 0.5122], ["H", "2i", 0.0109, 0.5351, 0.3493], ["H", "2i", 0.0802, 0.4819, 0.1914], ["H", "2i", 0.0818, 0.1289, 0.602], ["H", "2i", 0.196, 0.9993, 0.804], ["H", "2i", 0.2075, 0.8083, 0.6626], ["H", "2i", 0.234, 0.295, 0.88], ["H", "2i", 0.2397, 0.9479, 0.0227], ["H", "2i", 0.2705, 0.2321, 0.1225], ["H", "2i", 0.303, 0.7067, 0.1001], ["H", "2i", 0.3112, 0.9454, 0.4373], ["H", "2i", 0.318, 0.5144, 0.9578], ["H", "2i", 0.333, 0.229, 0.683], ["H", "2i", 0.3347, 0.611, 0.4799], ["H", "2i", 0.3794, 0.4372, 0.4544], ["H", "2i", 0.4087, 0.9972, 0.1937], ["H", "2i", 0.493, 0.285, 0.766], ["B", "2i", 0.3384, 0.3015, 0.7676], ["P", "2i", 0.2508, 0.4944, 0.6998], ["N", "2i", 0.0429, 0.2854, 0.4653]]}}, "measured": ["Measured at 123 K: a = 7.576 Å, b = 9.482 Å, c = 10.019 Å, α = 85.77°, β = 69.11° and γ = 73.22° (Nakajima et al., Organometallics, 2013; COD 4082164). The relaxed volume is 4.6% smaller. In the measured cell, the relaxed fractional coordinates put every atom but H within 0.13 Å of its measured place, and every H within 0.27 Å. A measured place of H is often rough, above all where it was found with X-rays, which hardly see H and put it too near the atom that it is bonded to."], "notes_on_the_results": {"notes": ["DFT reaches this structure both by itself and after a learned potential has taken the relaxation's first steps. No distortion of lower symmetry was looked for, except any that an order of spins or orbitals brings, so the crystal may be unstable against one.", "The strongest bonds, judged by their lengths, form separate C₂₆H₃₂B₂P₂N₂ groups, and the shortest contact between those is H–H at 2.18 Å. Between atoms other than H it is C–C at 3.31 Å.", "The formation energy is relative to graphite, H₂ molecules, α-rhombohedral B, black P (measured enthalpies usually start from red P or else from white P, which lies higher) and N₂ molecules.", "No moments survive from a start with parallel spins.", "The band gap is indirect, from the zone-boundary point k = (0.5, 0, 0) to Γ. The least direct gap lies at Γ. Here k is in the reciprocal axes of the conventional cell."]}, "run_times": {"relaxation_and_ground_state": ["The learned potential PET-MAD, first guess at the structure, which DFT may not use (64 atoms): 35 s on 4 vCPUs (Intel Xeon).", "r²SCAN+rVV10 single point, 2 runs (64 atoms, 18 k-points, spin-polarised): 14 to 15 s each on 16 vCPUs (AMD EPYC).", "r²SCAN+rVV10 relaxation, 5 runs (64 atoms): from 13 s (12 k-points, 6 steps) to 39 s (18 k-points, 15 steps) on 16 vCPUs (AMD EPYC), summing to 2.0 min.", "r²SCAN+rVV10 single point with band energies, 3 runs (64 atoms, 18 k-points): from 11 s (bands at 15 k-points) to 26 s (bands at 77 k-points) on 16 vCPUs (AMD EPYC), summing to 50 s.", "Together these used 55 vCPU-minutes."]}}